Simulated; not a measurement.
{"formula": "Mo2Pt9Zn", "space_group": "P4/mmm", "property": "relaxed structure and formation energy", "method": {"name": "r²SCAN", "program": "our DFT code", "known_error": "On alloys and other crystals with few anions or none in our tests, it missed measured formation enthalpies by 0.05 eV per atom and volumes by 1.5% on average. Its competing phases and elements may have used any of our builds. Put on one zero, their energies agreed within 0.13 meV per atom in nine of ten, but about one magnetic run in fifty ended in another state."}, "notes": ["A learned potential took the relaxation's first steps, and DFT finished it. No distortion of lower symmetry was looked for, except any that an order of spins or orbitals brings, so the crystal may be unstable against one.", "The values with spin–orbit coupling rest on a further run, with no atom moved and the spins started along c. All the others leave it out. In our tests on six compounds, our DFT code and VASP differed by 0.01 eV per atom on average in the coupling's effect on the formation energy.", "The hull is built from a list of measured and predicted phases of these elements, in the same method. Most of those were relaxed by a learned potential and then loosely by DFT, which in a few left the potential's cell as it was.", "In our tests the cohesive energies of 22 transition metals missed by 0.4 eV per atom on average, and a compound carries its elements' errors in proportion.", "The states at the Fermi level are averaged over about 0.1 eV.", "A label such as Pt1 counts that element's sites, in the structure's order.", "The formation energy is relative to bcc Mo, fcc Pt and hcp Zn.", "Our list of phases has no other structure of this formula, so none was compared.", "r²SCAN can give a metal moments that are too large, or that the real one lacks, and can choose the wrong order."], "caution": "Some of these results are doubtful; see the notes after them.", "values": {"formation_energy_eV_per_atom": -0.289, "energy_above_hull_meV_per_atom": 58, "cohesive_energy_eV_per_atom": 5.61, "band_gap_eV": 0.0, "states_at_fermi_level_per_eV_per_atom": 0.73, "unenhanced_sommerfeld_coefficient_mJ_per_K2_per_mol_of_atoms": 1.72, "density_g_per_cm3": 18.37, "volume_Å3_per_atom": 15.16, "magnetic_order": "ferromagnetic", "kind_of_order_is_decided_in_this_method": false, "net_moment_μB_per_formula_unit": 2.59, "formation_energy_with_spin_orbit_eV_per_atom": -0.273, "band_gap_with_spin_orbit_eV": 0.0, "states_at_fermi_level_with_spin_orbit_per_eV_per_atom": 0.7, "dimensions_of_bonding": 3, "is_polar": false, "nearest_neighbours_Å": {"Mo–Pt": 2.71, "Pt–Pt": 2.77, "Pt–Zn": 2.78}, "neighbours": {"Mo": "12 Pt (4 at 2.71, 4 at 2.78 and 4 at 2.83 Å) [cuboctahedron]", "Pt1": "4 Zn at 2.78 Å and 8 Pt at 2.79 Å [cuboctahedron]", "Pt2": "8 Pt (4 at 2.77 and 4 at 2.78 Å) and 4 Mo at 2.83 Å [cuboctahedron]", "Pt3": "8 Pt at 2.77 Å and 4 Mo at 2.78 Å [cuboctahedron]", "Pt4": "2 Mo at 2.71 Å, 8 Pt (2 at 2.77, 4 at 2.78 and 2 at 2.79 Å) and 2 Zn at 2.79 Å [cuboctahedron]", "Zn": "12 Pt (4 at 2.78 and 8 at 2.79 Å) [cuboctahedron]"}, "shortest_distances_of_other_pairs_Å": {"Mo–Zn": 3.86, "Mo–Mo": 3.93, "Zn–Zn": 3.93}, "lowest_mixture_of_other_formulas": [{"formula": "MoPt6Zn", "space_group": "P4/mmm", "share_of_atoms": 0.667, "formation_energy_eV_per_atom": -0.361, "structure_is_by_analogy": true}, {"formula": "MoPt4", "space_group": "I4/m", "share_of_atoms": 0.208, "formation_energy_eV_per_atom": -0.279, "structure_is_by_analogy": true}, {"formula": "MoPt2", "space_group": "Immm", "share_of_atoms": 0.125, "formation_energy_eV_per_atom": -0.387, "structure_is_from": "the Materials Project"}], "energy_above_that_mixture_meV_per_atom": 58}, "structure": {"cell": {"a": 3.927, "c": 11.794}, "sites": [["Mo", "2g", 0, 0, 0.327], ["Pt", "1c", 0.5, 0.5, 0], ["Pt", "2e", 0, 0.5, 0.5], ["Pt", "2h", 0.5, 0.5, 0.3341], ["Pt", "4i", 0, 0.5, 0.1683], ["Zn", "1a", 0, 0, 0]], "relaxed_in": "r²SCAN", "before_relaxation": {"source": "a calculated one from the Alexandria database", "space_group": "P4/mmm", "cell": {"a": 3.958, "c": 11.876}, "sites": [["Mo", "2g", 0, 0, 0.3272], ["Pt", "1c", 0.5, 0.5, 0], ["Pt", "2e", 0, 0.5, 0.5], ["Pt", "2h", 0.5, 0.5, 0.3346], ["Pt", "4i", 0, 0.5, 0.1691], ["Zn", "1a", 0, 0, 0]]}}, "notes_on_the_results": {"notes": ["The magnetic order is undecided, since the lowest states are too close to rank with confidence."]}, "run_times": {"relaxation_and_ground_state": ["The learned potential PET-MAD, first guess at the structure, which DFT may not use (12 atoms): 11 s on 4 vCPUs (AMD EPYC).", "Our DFT code, r²SCAN single point, 7 runs (12 atoms): from 17 s (243 k-points, light settings) to 48 s (243 k-points, spin-polarised, light settings) on 4 vCPUs (Intel Xeon), summing to 3.0 min.", "Our DFT code, r²SCAN single point, 14 runs (spin-polarised): from 10 s (24 atoms, 100 k-points, light settings) to 89 s (48 atoms, 64 k-points, light settings) on 16 vCPUs, summing to 6.0 min.", "Our DFT code, r²SCAN relaxation (12 atoms, 196 k-points, spin-polarised, 4 steps): 14 s on 16 vCPUs (Intel Xeon).", "Our DFT code, r²SCAN single point with band energies (12 atoms, 648 k-points, bands at 126 k-points, spin-polarised): 19 s on 16 vCPUs (AMD EPYC).", "Our DFT code, r²SCAN single point with density of states (12 atoms, 128 k-points, 1,024-point k-mesh for the density of states, spin-polarised): 26 s on 16 vCPUs (Intel Xeon).", "Our DFT code, r²SCAN+SOC single point with density of states (12 atoms, 128 k-points, 1,024-point k-mesh for the density of states): 76 s on 16 vCPUs (Intel Xeon).", "Together these used 2.4 vCPU-hours."]}}